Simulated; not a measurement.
{"formula": "Fe10OF19", "space_group": "Amm2", "property": "orbital make-up of the electronic states", "method": {"name": "r²SCAN+U (U = 2.5 eV on Fe), with Löwdin's projections of the states", "program": "our DFT code", "known_error": "In our tests on eleven compounds of Cr to Ni, VASP's U, which acts on other orbitals than our DFT code's, gave the d states 1 to 9 points more of the valence edge, in one made the lowest empty state another band's, and moved the d states' centre up by up to 0.4 eV and the anion's p down by up to 0.6 in the five where those were compared, while another choice of orbitals often changes a share by 10 to 60% of itself."}, "notes": ["Our DFT code projects the states on free atoms' orbitals, made orthogonal by Löwdin's method, and our own script averages over energy, so counts and shares are approximate.", "A shell's centre is the mean energy of the middle 80% of its filled states, over all its element's atoms, and its marks are the means around their 10% and 90% points. Its count includes its share of the bonds, so a formally empty shell has one too.", "What a shell has below the lowest energy that is counted, as in the 2s bands of N, O and F, is left out, so its count can be short.", "Energies are from the valence-band top, and states are counted down to −12 eV. A shell may have gaps between its marks, so its centre is a mean and needn't be a level. Weight in a distant band can pull a mark far out, and the centre too.", "The U lowers the filled states of the shell that it acts on and raises the empty ones, so these figures depend on its size.", "The shares of the highest filled and the lowest empty state are means over any states that are degenerate with them. Those within 0.3 eV can differ, since a flatter band nearby can outweigh that state.", "The rest of the states lies in shells that aren't named, such as most elements' outer s, or in no orbital, as between the atoms. Most metals' empty p shells aren't projected on, so their neighbours' counts and shares take in part of that weight.", "The remaining notes are on the crystal's structure and ground state.", "In our tests on five chlorides and bromides, the gap in r²SCAN with a U was up to 1.5 eV too narrow. We have tested no fluoride, whose gap may be several eV too narrow.", "r²SCAN+U can choose the wrong magnetic order, or give one to a crystal that really has none."], "caution": "The crystal's structure or ground state is in some doubt; see the notes after the results.", "values": {"filled_shells": {"Fe 3d": {"electrons_per_atom": 6.1, "centre_eV": -3.81, "lower_mark_eV": -7.4, "upper_mark_eV": -0.8}, "O 2p": {"electrons_per_atom": 5.2, "centre_eV": -3.58, "lower_mark_eV": -6.6, "upper_mark_eV": -1.8}, "F 2p": {"electrons_per_atom": 5.7, "centre_eV": -5.75, "lower_mark_eV": -7.4, "upper_mark_eV": -3.7}}, "shares_within_0.3_eV_of_the_valence_band_top_percent": {"Fe 3d": 94, "F 2p": 6}, "shares_within_0.3_eV_of_the_conduction_band_bottom_percent": {"Fe 3d": 89, "O 2p": 6, "F 2p": 3, "the rest": 1}, "shares_of_the_highest_filled_state_percent": {"Fe 3d": 94, "F 2p": 6}, "shares_of_the_lowest_empty_state_percent": {"Fe 3d": 96, "F 2p": 3, "the rest": 1}, "other_spins_edge_below_the_valence_band_top_eV": 0.32, "other_spins_edge_above_the_conduction_band_bottom_eV": 1.49, "top_and_bottom_have_opposite_spins": true}, "structure": {"cell": {"a": 16.276, "b": 6.745, "c": 6.63}, "sites": [["Fe", "2a", 0, 0, 0], ["Fe", "2b", 0.5, 0, 0.4616], ["Fe", "4c", 0.0925, 0, 0.4602], ["Fe", "4c", 0.1975, 0, 0.9608], ["Fe", "4c", 0.2969, 0, 0.4611], ["Fe", "4c", 0.3991, 0, 0.9615], ["O", "2a", 0, 0, 0.2744], ["F", "2a", 0, 0, 0.6937], ["F", "4c", 0.1924, 0, 0.6577], ["F", "4c", 0.1977, 0, 0.2614], ["F", "4c", 0.3988, 0, 0.2618], ["F", "4c", 0.3984, 0, 0.661], ["F", "4e", 0.5, 0.2014, 0.9614], ["F", "8f", 0.0947, 0.19, 0.9718], ["F", "8f", 0.298, 0.2012, 0.96]], "relaxed_in": "r²SCAN+U (U = 2.5 eV on Fe)", "starting_structure": "a calculated one from the Materials Project"}, "ground_state": {"method": "r²SCAN+U", "program": "our DFT code", "energy_above_hull_meV_per_atom": 14, "magnetic_order": "ferrimagnetic"}, "notes_on_the_results": {"notes": ["The remaining notes are on the crystal's structure and ground state.", "The electrons with a U may settle in several states, and this is the lowest that a search found in this cell."]}, "run_times": {"this_property": ["Our DFT code, r²SCAN+U single point with density of states (30 atoms, 108 k-points, 576-point k-mesh for the density of states, spin-polarised): 7.7 min on 16 vCPUs (Intel Xeon)."]}}